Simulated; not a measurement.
{"formula": "Co2FeF8", "space_group": "Fmm2", "property": "band gap", "method": {"name": "HSE06, without phonons or spin–orbit coupling", "program": "dft", "known_error": "In our tests on 44 magnetic insulators of 3d metals, HSE06 missed the measured gap, mostly an edge of absorption, by 0.7 eV on average, and was usually too wide."}, "notes": ["Whether the gap is direct is judged in the zone of the magnetic cell, which is twice as large as the crystal's primitive cell and folds its bands.", "The remaining notes are on the crystal's structure and ground state.", "r²SCAN+U can choose the wrong magnetic order, or give one to a crystal that really has none.", "With a U, an order of the d orbitals can distort a crystal far more than it really does."], "structure": {"cell": {"a": 6.49, "b": 6.65, "c": 11.134}, "sites": [["Co", "4a", 0, 0, 0], ["Co", "4a", 0, 0, 0.3407], ["Fe", "4a", 0, 0, 0.6459], ["F", "8c", 0, 0.2098, 0.1235], ["F", "8c", 0, 0.2122, 0.8904], ["F", "8d", 0.1998, 0, 0.5039], ["F", "8d", 0.2332, 0, 0.7466]], "relaxed_in": "r²SCAN+U (U = 2.3 eV on Co and 2.5 eV on Fe)", "starting_structure": "a calculated one from the Open Quantum Materials Database"}, "values": {"band_gap_eV": 2.02, "gap_type": "direct", "least_direct_gap_eV": 2.02, "sizes_of_the_largest_moments_within_atomic_spheres_μB": {"Fe": 4.06, "Co": 3.18, "F": 0.1}}, "ground_state": {"method": "r²SCAN+U", "program": "dft", "energy_above_hull_meV_per_atom": 62, "band_gap_eV": 1.0, "magnetic_order": "antiferromagnetic"}, "notes_on_the_results": {"notes": ["The remaining notes are on the crystal's structure and ground state.", "The crystal's relaxation began in space group I-4 with 11 atoms in the primitive cell, and didn't keep that symmetry."]}, "run_times": {"this_property": ["HSE06 single point with band energies (22 atoms, 36 k-points, bands at 5 k-points, spin-polarised): 64 s on 16 vCPUs (AMD EPYC)."]}}